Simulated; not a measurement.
{"material": "amorphous Si₈₂B₁₈ oxide", "nominal_atomic_percent": {"B": 6.19, "O": 65.64, "Si": 28.18}, "how_its_cells_were_made": "The learned potential PET-MAD-S 1.6 cooled 6 melts of about 99 atoms (starting temperature 4400 to 4500 K) at 120 K/ps, with its pressure corrected to DFT's, to 45% of their starting temperature, and then to 300 K in a few ps. VASP, in r²SCAN+rVV10 without spin, then relaxed each glass's atoms and volume at 0 K. Springs kept the hot anions from pairing. So fast a quench leaves more disorder than a real glass has, and the composition may really crystallise or unmix.", "cell": "Number 4 of 6. One cell's values scatter about the glass's.", "atoms_in_the_cell": {"B": 6, "O": 65, "Si": 28}, "structure": {"method": "A learned potential's quench, last relaxed in r²SCAN+rVV10 by our DFT code.", "cubic_cell_side_angstrom": 11.485, "positions_angstrom": {"B": [[5.35, 2.75, 8.3], [11.07, 2.08, 6.44], [10.99, 1.37, 2.26], [7.59, 1.64, 3.22], [5.27, 4.81, 4.76], [1.82, 10.36, 3.98]], "O": [[7.68, 9.45, 4.92], [4.37, 3.56, 7.84], [4.35, 5.47, 0.72], [9.61, 10.95, 5.76], [0.52, 8.17, 7.02], [9.91, 8.08, 5.01], [7.7, 6.93, 5.69], [5.91, 4.98, 3.58], [0.58, 7.38, 2.98], [10.59, 8.6, 10.71], [2.0, 2.45, 3.98], [7.63, 5.22, 1.73], [2.37, 9.58, 2.95], [5.33, 0.78, 0.2], [4.8, 5.9, 5.45], [8.41, 8.87, 7.34], [4.04, 10.14, 10.63], [5.82, 3.2, 1.5], [2.61, 8.73, 8.81], [7.59, 2.21, 11.35], [4.23, 7.59, 10.69], [5.01, 3.54, 5.22], [1.84, 8.69, 11.25], [1.09, 6.62, 9.07], [2.4, 11.39, 4.61], [8.99, 7.38, 1.0], [1.71, 1.43, 11.39], [6.25, 7.34, 1.04], [10.97, 1.77, 10.05], [0.51, 9.89, 4.15], [6.07, 11.29, 9.33], [8.01, 1.58, 8.83], [2.71, 4.45, 6.09], [3.24, 1.82, 6.16], [2.85, 6.91, 7.04], [0.08, 9.45, 1.49], [11.44, 4.34, 9.63], [7.04, 1.0, 2.15], [0.38, 10.81, 10.65], [8.2, 4.22, 9.62], [10.55, 0.78, 3.42], [0.68, 1.35, 6.04], [3.74, 1.01, 9.63], [3.56, 3.24, 10.96], [7.83, 7.5, 3.18], [7.33, 11.18, 7.0], [7.32, 6.34, 8.11], [2.52, 6.48, 4.42], [0.12, 6.19, 5.37], [9.95, 2.05, 5.68], [6.27, 5.87, 10.42], [1.97, 5.27, 11.16], [2.57, 3.8, 1.81], [5.76, 1.7, 7.52], [11.04, 2.78, 7.59], [1.78, 2.57, 9.03], [8.09, 0.9, 4.23], [0.74, 4.76, 3.35], [0.14, 2.57, 2.2], [11.09, 6.2, 11.33], [9.82, 6.71, 7.25], [8.83, 6.73, 10.04], [7.7, 3.02, 3.27], [10.83, 0.73, 1.06], [5.94, 3.02, 9.5]], "Si": [[4.81, 0.03, 10.34], [3.13, 4.46, 0.45], [6.39, 1.78, 0.89], [8.3, 7.98, 4.61], [5.26, 6.6, 11.46], [7.51, 2.77, 9.83], [1.38, 3.39, 2.83], [3.83, 3.3, 6.33], [9.6, 0.76, 4.75], [7.64, 5.75, 9.58], [0.98, 6.2, 4.0], [0.68, 5.61, 10.27], [8.28, 7.22, 7.18], [0.2, 0.84, 11.18], [0.18, 2.86, 9.06], [3.19, 8.79, 10.34], [6.83, 0.65, 8.17], [6.74, 4.1, 2.51], [7.65, 6.85, 1.73], [1.74, 7.62, 7.98], [9.87, 7.23, 11.15], [2.71, 2.07, 10.26], [3.21, 5.98, 5.79], [10.85, 7.36, 6.17], [0.83, 8.96, 2.82], [8.29, 10.12, 6.27], [0.36, 9.38, 11.38], [2.04, 1.37, 5.19]]}}, "density": {"method": "The volume that VASP's r²SCAN+rVV10 gave after the learned potential's quench.", "known_error": "It was 4% from the measured density (root mean square) in 45 oxide glasses and dense films.", "g_per_cm3": 2.07}, "thermal_conductivity": {"method": "Calculated by the harmonic theory of Allen and Feldman, in r²SCAN+rVV10 without spin, by our plane-wave PAW DFT code. That relaxed the cell's atoms again at its volume, to 0.003 eV/Å, and found its force constants by perturbation theory, at 500 eV and Γ. They were interpolated to 4×4×4 wavevectors, with the long-ranged forces of the Born charges. A mode's diffusivity sums its couplings to the others by the heat flux, and we gave that sum's delta function a Gaussian's standard deviation of 1.6 meV, which is four spacings of the lower half of the modes. The modes have Bose–Einstein statistics, and the structure is frozen at every temperature. Anharmonicity, the long free paths of sound waves, any electrons' heat and a film's interfaces are left out.", "known_error": "It usually reads low, and it failed its check on films. For about 55 bulk oxide glasses at room temperature, it gave a median 0.8 of the measured value, and 0.65 to 1.1 for eight in ten. About a quarter of those were measured as diffusivities, which we multiplied by our own heat capacities. For 19 oxide and nitride films the median was 0.8 too, but that range was 0.5 to 1.6, and it predicted the changes between one laboratory's films no better than assuming none. In–Zn and In–Ga–Zn oxides read 0.45 to 0.75, and no oxide of Hf or Zr could be checked. Other temperatures are nearly unchecked, and the cold values can be much lower still, as Si₃N₄'s was at 100 K.", "at_300_k_w_per_m_k": 0.787, "along_x_y_and_z_at_300_k_w_per_m_k": [0.655, 0.865, 0.842], "by_temperature_w_per_m_k": {"100 K": 0.392, "150 K": 0.541, "200 K": 0.648, "250 K": 0.727, "300 K": 0.787, "400 K": 0.871, "500 K": 0.925, "600 K": 0.96}}, "dielectric_response": {"method": "Perturbation theory in r²SCAN+rVV10 by our DFT code, on a shifted 2×2×2 mesh, with the ions' part from the harmonic modes at Γ. One soft mode can dominate that part in a cell.", "known_error": "These weren't themselves checked against measurements. In 356 oxide cells both constants were a median 2% above those of a method in VASP, whose static constant erred by about 25% against measured oxides. That one was 1.6 to 1.8 times too high for five of nine films with much La or Zr, and only 0.4 to 0.6 of the four highest measured constants, those of Nb₂O₅, SrTa₂O₆, LaLuO₃ and a bismuth borate.", "electronic_dielectric_constant": 2.08, "static_dielectric_constant": 3.51, "mean_born_charges_e": {"B": 2.08, "O": -1.56, "Si": 3.18}}, "run_times": ["r²SCAN+rVV10 relaxation, perturbation theory with a field and Allen–Feldman sums in our DFT code (99 atoms): 334 s on 16 vCPUs (AMD EPYC)."]}